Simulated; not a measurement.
{"formula": "NiRh4ZnGa2", "space_group": "P4/mmm", "property": "orbital make-up of the electronic states", "method": {"name": "r²SCAN, with Löwdin's projections of the states", "program": "our DFT code", "known_error": "In our tests on 61 crystals, our DFT code and VASP agreed within 0.05 eV on a centre and 1 point on a share nine times in ten, but another choice of orbitals often changes a share by 10 to 60% of itself, and typically moves a centre by 0.1 eV, or by 0.3 for an early metal's d and 0.7 for a metal's p."}, "notes": ["Our DFT code projects the states on free atoms' orbitals, made orthogonal by Löwdin's method, and our own script averages over energy, so counts and shares are approximate.", "A shell's centre is the mean energy of the middle 80% of its filled states, over all its element's atoms, and its marks are the means around their 10% and 90% points. Its count includes its share of the bonds, so a formally empty shell has one too.", "In our tests against measurement (in arXiv:1505.05245 and arXiv:2007.11150), r²SCAN put the d states of Zn and Cd 1.6 to 3.2 eV too high.", "Energies are from the Fermi level, and states are counted down to −12 eV, or −17 for Zn 3d, Ga 4s and Ga 4p. A shell may have gaps between its marks, so its centre is a mean and needn't be a level. Weight in a distant band can pull a mark far out, and the centre too.", "Densities of states are of both spins, and are converged to about 5%, except beside narrow peaks and in dips. Those at the Fermi level are averaged over about 0.1 eV, so beside a steep edge they take in its tail.", "The rest of the states lies in shells that aren't named, such as most elements' outer s, or in no orbital, as between the atoms. Most metals' empty p shells aren't projected on, so their neighbours' counts and shares take in part of that weight.", "The remaining notes are on the crystal's structure and ground state.", "r²SCAN can give a metal moments that are too large, or that the real one lacks, and can choose the wrong order."], "values": {"filled_shells": {"Ni 3d": {"electrons_per_atom": 8.6, "centre_eV": -2.49, "lower_mark_eV": -4.4, "upper_mark_eV": -1.0}, "Rh 4d": {"electrons_per_atom": 8.5, "centre_eV": -2.67, "lower_mark_eV": -5.1, "upper_mark_eV": -1.0}, "Zn 3d": {"electrons_per_atom": 10.0, "centre_eV": -7.25, "lower_mark_eV": -7.5, "upper_mark_eV": -6.2}, "Ga 4s": {"electrons_per_atom": 1.2, "centre_eV": -7.47, "lower_mark_eV": -9.1, "upper_mark_eV": -2.8}, "Ga 4p": {"electrons_per_atom": 2.3, "centre_eV": -4.08, "lower_mark_eV": -6.8, "upper_mark_eV": -1.3}}, "states_at_the_fermi_level_per_eV_per_atom": 0.36, "mean_states_per_eV_per_atom_in_ranges_from_the_fermi_level": {"−1.5 to 0 eV": 0.96, "−0.3 to 0 eV": 0.28, "0 to 0.3 eV": 0.65, "0 to 1.5 eV": 0.42}, "shares_at_the_fermi_level_percent": {"Rh 4d": 52, "Ni 3d": 34, "Ga 4p": 7, "Ga 4s": 2, "the rest": 5}, "states_at_the_fermi_level_per_eV_per_atom_of_its_element": {"Ni 3d": 0.96, "Rh 4d": 0.37, "Zn 3d": 0.009, "Ga 4s": 0.023, "Ga 4p": 0.099}}, "structure": {"cell": {"a": 4.207, "c": 5.949}, "sites": [["Ni", "1a", 0, 0, 0], ["Rh", "4i", 0, 0.5, 0.2466], ["Zn", "1d", 0.5, 0.5, 0.5], ["Ga", "1b", 0, 0, 0.5], ["Ga", "1c", 0.5, 0.5, 0]], "relaxed_in": "r²SCAN", "starting_structure": "a calculated one from the Open Quantum Materials Database"}, "ground_state": {"method": "r²SCAN", "program": "our DFT code", "energy_above_hull_meV_per_atom": 2, "magnetic_order": "ferromagnetic"}, "notes_on_the_results": {"notes": ["Within 1.5 eV of the Fermi level the density of states, per eV and atom and averaged over about 0.1 eV, is highest (1.68) at −1.05 eV. Within 1.5 eV of the Fermi level it is lowest (0.19) at +0.65 eV."]}, "run_times": {"this_property": ["Our DFT code, r²SCAN single point with density of states (8 atoms, 486 k-points, 2,816-point k-mesh for the density of states, spin-polarised): 37 s on 16 vCPUs (AMD EPYC)."]}}